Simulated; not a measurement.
{"formula": "RbSb2Po4", "space_group": "P-1", "property": "point defect", "of": {"defect": "Rb vacancy"}, "method": {"name": "HSE06 supercell at one k-point, with the atoms held where r²SCAN+rVV10 left them after a search in PBEsol, and corrected for its size", "program": "VASP 6.6.1, with our DFT code for the band gap and the permittivities, and pydefect 0.10.1 for the correction", "known_error": "This sort of defect wasn't checked systematically, but donors' levels deeper than 0.1 eV were 0.3 eV from measured ones on average, and anion vacancies' 0.5 eV."}, "notes": ["Charges from +3 to −1 were calculated, in a supercell of 56 atoms whose images lie 13.3 Å apart. There, at one mean-value k-point, away from Γ, VASP relaxed eight defect structures with PBEsol, and then, with r²SCAN+rVV10, the best at each charge that the defect held. A relaxation stops, often at its first step in the second functional, once it is predicted to gain under 4 meV more in the first or 8 meV in the second, and that gain is counted. One that runs out of steps may have up to 50 meV left. The size correction (after Kumagai and Oba) uses a static permittivity of 23 to 80 by axis.", "A shallow level's depth isn't the hybrid's own, since the model takes its mass and permittivity from the study in r²SCAN.", "The remaining notes are on the crystal's structure and ground state.", "Nearly all the compounds of Po from which the hull is built are copies of like elements' compounds, so a missing competing phase is likelier than usual.", "The ground state's band edges weren't searched for again with spin–orbit coupling, so its gap with that may be too wide. The ground state's two gaps alone don't show whether spin–orbit coupling has inverted the bands.", "Without spin–orbit coupling, the gap in r²SCAN+rVV10 of a compound of Pb, Bi or Po can be far wider than the real one, as it is in PbTe and Bi₂Te₃."], "structure": {"cell": {"a": 7.032, "b": 7.656, "c": 10.478, "alpha": 79.26, "beta": 83.03, "gamma": 74.39}, "sites": [["Rb", "2i", 0.1681, 0.1928, 0.0564], ["Sb", "2i", 0.1523, 0.2013, 0.5275], ["Sb", "2i", 0.4591, 0.6063, 0.6516], ["Po", "2i", 0.0883, 0.4925, 0.7103], ["Po", "2i", 0.2341, 0.8636, 0.3738], ["Po", "2i", 0.3374, 0.9441, 0.7648], ["Po", "2i", 0.3815, 0.6213, 0.0971]], "relaxed_in": "r²SCAN+rVV10", "starting_structure": "a guess, made by putting other elements into another crystal's structure, with its cell estimated from like compounds, by learned potentials and a fit to DFT's volumes"}, "values": {"host_band_gap_eV": 0.51, "stable_charges": [0, -1], "transition_levels": [{"charges": "0/-1", "above_valence_band_eV": 0.0, "below_conduction_band_eV": 0.51, "kind": "shallow acceptor"}]}, "ground_state": {"method": "r²SCAN+rVV10", "program": "our DFT code", "energy_above_hull_meV_per_atom": 18, "magnetic_order": "none"}, "notes_on_the_results": {"notes": ["VASP then ran HSE06 on two of the defect's structures and on the perfect cell, with the atoms held. Those are the states that were stable in r²SCAN or might become so, and the hybrid hasn't tested any other charge. The valence-band top is the perfect cell's highest level, moved by r²SCAN's step from its k-point to the true top, and the gap of 0.5 eV is HSE06's by our DFT code. These values leave out spin–orbit coupling, which narrows the ground state's gap by 0.06 eV.", "As the Fermi level rises through the gap, the defect's charge goes from 0 to −1. (0/−1) is shallow: no deeper state of its hole was found, and a hydrogen-like model with a calculated band mass of 0.35 free-electron masses binds it by under 0.01 eV. No positive state was found to be stable in the gap.", "Counting from the valence-band top, the study from r²SCAN+rVV10's energies, in the same gap, has (0/−1) shallow, under 0.01 eV from the valence-band top by a hydrogen-like model.", "At a charge of −1, its 10 nearest Po (at first 3.72 to 4.18 Å away) move by under 0.05 Å on average."]}, "run_times": {"this_property": ["Our DFT code, r²SCAN single point (14 atoms, 18 k-points): 34 s on 4 vCPUs (Intel Xeon).", "Our DFT code, r²SCAN single point (14 atoms, 90 k-points): 42 s on 16 vCPUs (Intel Xeon).", "Our DFT code, r²SCAN single point with band energies, 5 runs (14 atoms): from 12 s (40 k-points, bands at 4 k-points) to 89 s (48 k-points, bands at 146 k-points) on 16 vCPUs, summing to 3.1 min.", "Our DFT code, HSE06 single point with band energies (14 atoms, 24 k-points, bands at 9 k-points): 3.3 min on 32 vCPUs (AMD EPYC).", "Our DFT code, r²SCAN DFPT Γ-point phonons, permittivity and Born charges with their ground state (14 atoms, 90 k-points): 1.8 h on 32 vCPUs (Intel Xeon).", "Our DFT code, r²SCAN DFPT Γ-point phonons with their ground state (14 atoms, 315 k-points): 9.4 h on 16 vCPUs (Intel Xeon).", "pydefect, finite-size charge corrections, 8 runs: 2 to 3 s each on 4 vCPUs, summing to 17 s.", "Its runs, timed or not, include those on the perfect crystal, and the semilocal search for the defect's structures."]}}